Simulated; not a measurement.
{"formula": "V5Ge3", "space_group": "I4/mcm", "property": "relaxed structure and ground state", "method": {"name": "optB86b-vdW", "program": "VASP 6.6.1", "in_general": "The crystal is relaxed with density functional theory in VASP, a plane-wave PAW code, using optB86b-vdW, a nonlocal van der Waals functional, with spin. DFT starts from a learned potential's guess (PET-MAD or PET-OMat) where that lies near the starting structure, and from the starting structure too where the guess goes far. A few collinear magnetic orders are tried wherever a moment survives, and the relaxation keeps the starting symmetry unless such an order lowers it. All this is at 0 K, for perfectly ordered crystals, without zero-point energy, spin–orbit coupling or a Hubbard U. VASP gives the energies, forces and stresses, and our own optimiser moves the atoms and the cell, with the stress corrected for the finite cutoff."}, "values": {"volume_Å3_per_atom": 13.6, "density_g_per_cm3": 7.21, "formation_energy_eV_per_atom": -0.392, "band_gap_eV": 0.0, "magnetic_order": "none"}, "structure": {"cell": {"a": 9.517, "c": 4.805}, "sites": [["V", "4b", 0, 0.5, 0.25], ["V", "16k", 0.0757, 0.2289, 0], ["Ge", "4a", 0, 0, 0.25], ["Ge", "8h", 0.1658, 0.6658, 0]], "relaxed_in": "optB86b-vdW", "starting_structure": "a calculated one from the Materials Project", "before_relaxation": {"space_group": "I4/mcm", "cell": {"a": 9.576, "c": 4.853}, "sites": [["V", "4b", 0, 0.5, 0.25], ["V", "16k", 0.0749, 0.2286, 0], ["Ge", "4a", 0, 0, 0.25], ["Ge", "8h", 0.1664, 0.6664, 0]]}}, "notes_on_the_results": {"notes": ["Relaxed V₅Ge₃: space group I4/mcm, 16 atoms in the primitive cell, 13.60 Å³ per atom, 7.21 g/cm³", "Neighbours: V1 has 10 V (2 at 2.40 and 8 at 2.94 Å) and 4 Ge at 2.53 Å. V2 has 6 Ge at 2.51 to 2.74 Å and 9 V at 2.63 to 3.24 Å. Ge1 has 2 Ge at 2.40 Å and 8 V at 2.59 Å. Ge2 has 10 V (2 at 2.51, 4 at 2.53 and 4 at 2.74 Å).", "Formation energy: −0.392 eV per atom, from bcc V (space group Im-3m) and Ge (space group Fd-3m).", "Magnetism: no moments. No lower state came from starting with parallel or opposed spins.", "Band gap (optB86b-vdW): none, so it is a metal. The density of states at the Fermi level, averaged over about 0.1 eV, is 0.61 per eV per atom."]}, "run_times": {"this_calculation": ["VASP, optB86b-vdW single point, 16 runs: from 83 s (16 atoms, 24 k-points, spin-polarised, light settings) to 18 min (32 atoms, 80 k-points, spin-polarised, light settings) on 32 vCPUs, summing to 1.7 h.", "The learned potential PET-OMat, finite-difference Hessian to precondition DFT's relaxation (16 atoms): 11 s on 4 vCPUs (Intel Xeon).", "VASP, optB86b-vdW relaxation (16 atoms, 96 k-points, 4 steps): 7.4 min on 32 vCPUs (AMD EPYC).", "VASP, optB86b-vdW single point with band energies (16 atoms, 192 k-points, bands at 82 k-points): 7.6 min on 32 vCPUs (AMD EPYC).", "Together these used 62 vCPU-hours."]}}